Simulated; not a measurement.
{"step": "Al(C2H5)2* + ZrCl4* → Al(C2H5)2Cl* + ZrCl3*", "face": "D0₂₃-ZrAl₃(110)", "about": "Part of a network of reactions for the thermal atomic layer deposition of ZrAl3 on itself. The slab was cut from the crystal at rev-vdW-DF2's lattice (a = 4.007, c = 17.296 Å), and is 8.6 Å thick, with its lowest 57% of atoms held and Al outermost. In rev-vdW-DF2 it had the lowest surface energy of 26 endings of 5 low-index faces that aren't polar, each in its smallest cell, at chemical potentials midway between those of the film's equilibria with its two neighbouring solids. In rev-vdW-DF2's tests of this slab with Cl, CO and an adatom, a finer k-mesh than the energies' moved an energy of adsorption by up to 0.03 eV (1.9%), a wider cell (where the site was the same) by 0.01 eV (0.7%), and more held layers by 0.05 eV (3.6%), where the percentages are of those energies' mean size. The film is taken to be this form of the crystal, though it may grow in another, or be amorphous.", "method": "Plane-wave PAW DFT in our DFT code. rev-vdW-DF2 made the structures and vibrations, from starts that learned potentials proposed, and r²SCAN+rVV10, optB88-vdW and RPBE are single points on those structures. optB88-vdW is close kin to rev-vdW-DF2, so their agreement shows little, and RPBE has no dispersion, so it binds large fragments too weakly. A star marks what is adsorbed. Each fragment is alone in its cell on a clean face, where a film that grows is crowded and rough. Energies are electronic, with no zero-point energy unless they say so. The slab is Al110Zr30, with its lowest 80 atoms held, in a cell of 2.45 nm² by 27.5 Å, with a dipole correction. Its k-mesh is 2×2 shifted for structures and 2×2 shifted for energies, which are extrapolated from a Gaussian smearing of 0.2 eV. Each energy had a search for lower electronic states. rev-vdW-DF2's also tested for a magnet, and the other methods have spin only where it found one. Wavenumbers are with the slab held still, so by the reduced mass the stretch of a bond to one of its atoms is too low, by up to about half where that atom is much the lighter. Reactants and products are each at their lowest found, and apart, from runs that aren't among those timed here. For a metal complex that any cycle doses, a whole silane, H2, O2, O3 and N2O, that is only among the forms in which it lands from the gas. Atoms count as bonded within 1.22 times the sum of their covalent radii plus 0.1 Å, and hollows of different stacking aren't told apart.", "search": "The learned potential PET-MAD began 18 scans and 40 guesses with the bonds half made, and refined the lowest, which it also tried at 24 other places. Another learned potential climbed from 32 copies of the lowest tops. DFT tried 3 of the lowest paths, and a lower one may exist. Moves between sites and conformers are taken to be faster than the step. One calculator jumped between all these structures, which is the likely cause of any warning on its trajectory's energy.", "known_errors": ["Against 15 barriers of small molecules on Ru, Rh, Ir and NiAl, derived from measurements (three are those of functionals that match molecular beams, one of them RPBE), the mean absolute error was 0.41 eV (46% of the mean size) in rev-vdW-DF2, 0.50 (55%) in r²SCAN+rVV10, 0.35 (39%) in optB88-vdW and 0.16 (18%) in RPBE. On average rev-vdW-DF2 put the 7 from the gas 0.56 eV (77%) too low, the 5 splittings on the surface 0.29 eV (31%) too low and the 3 recombinations 0.28 eV (22%) too high. In rev-vdW-DF2, 29 differences between them of over 0.2 eV (0.87 on average) were 58% off, and 86% had the right sign. So rev-vdW-DF2 missed our pass mark (0.2 eV and 25%, with differences under 50% off and 85% right in sign). RPBE met it. Trends between faces are barely tested. No measured case had a halogen, a precursor or a large ligand, or was on Mo or a silicide.", "In all 26 whole reactions that were checked against tabulated enthalpies (of metal halides, carbonyls and RuO₄), all four methods put the way from the gaseous precursor to the film too far uphill, by a mean 1.6 to 1.9 eV a molecule (47% to 57% of the mean size). Their spread doesn't show this error, and how it's shared among the steps is unknown.", "A random 162 steps were searched again on PET-MAD alone, about three times as hard and from another seed. In rev-vdW-DF2 its top was over 0.1 eV lower (about 14% of a typical barrier) in 24, and that much higher in 11. Only 10 of the lower ones were converged saddles that lead to the products, and those were at most 0.5 eV lower.", "As a test of the program alone, VASP made r²SCAN+rVV10 single points on the same structures for 1099 steps of smaller fragments without spin. Its barriers differed from our DFT code's by a mean 0.004 eV (0.6% of their mean size), and by at most 0.03."], "outcome": "The top is a saddle that was converged on DFT's forces, with a negative curvature along its mode. DFT relaxations from its two sides gave the structures before and after it. Those could stop at 0.05 eV/Å, so either may be a shelf and no true minimum.", "rates": {"about": "By transition-state theory, at kT/h over the highest in free energy of the top and the two sides, with no tunnelling, diffusion or count of equivalent paths. Where two fragments meet, a constant is per site, and is to be multiplied by both coverages. The adsorbate's atoms vibrate harmonically on a rigid slab, with imaginary modes and those under 50 cm⁻¹ raised to that, which understates the entropy of what is loosely bound.", "°C": [200, 300, 400], "backward": {"rev-vdW-DF2_zero_point_change_to_the_top_eV": -0.01, "rev-vdW-DF2_prefactor_over_the_top_at_300_°C_per_s": "6.7e+12", "log10_rate_constant_per_s": {"rev-vdW-DF2": [10.5, 11.0, 11.2], "r²SCAN+rVV10": [10.5, 10.9, 11.2], "optB88-vdW": [10.7, 11.1, 11.3], "RPBE": [10.9, 11.3, 11.5], "range": [0.4, 0.4, 0.3], "range_without_RPBE": [0.2, 0.2, 0.1]}}}, "in_rev-vdW-DF2": {"apart": {"ZrCl4*": "Zr to 4 Al and 1 Zr; Cl to 1 Al (×4)", "Al(C2H5)2Cl*": "Al to 4 Al and 1 Zr; C to 1 Al; Cl to 1 Al", "ZrCl3*": "Zr to 4 Al and 1 Zr; Cl to 1 Al (×3)"}, "along_the_path": {"before": {"eV_against_the_top_on_the_structures_mesh": -0.67, "parting_Zr16–Cl18_Å": 2.53, "forming_Al1–Cl18_Å": 5.02, "bonded": "Al to 3 Al and 1 Zr; C to 1 Al; Zr to 4 Al and 1 Zr; Cl to 1 Al (×4)"}, "top": {"eV_against_the_top_on_the_structures_mesh": 0.0, "parting_Zr16–Cl18_Å": 4.4, "forming_Al1–Cl18_Å": 3.05, "bonded": "Al to 3 Al and 1 Zr; C to 1 Al; Zr to 4 Al and 1 Zr; Cl to 1 Al (×3)"}, "after": {"eV_against_the_top_on_the_structures_mesh": -0.12, "parting_Zr16–Cl18_Å": 4.96, "forming_Al1–Cl18_Å": 2.43, "bonded": "Al to 3 Al and 1 Zr; C to 1 Al; Zr to 4 Al and 1 Zr; Cl to 1 Al (×3)"}}, "at_the_top": {"bonds_to_the_slab_Å": {"Al1–Al(s)": [2.65, 2.97, 3.01], "Al1–Zr(s)": [2.84], "C2–Al(s)": [2.23], "Zr16–Zr(s)": [3.02], "Zr16–Al(s)": [3.07, 3.16, 3.16, 3.26], "Cl18–Al(s)": [2.28], "Cl19–Al(s)": [2.48], "Cl20–Al(s)": [2.52]}, "own_bonds_Å": {"Al1–C2": 2.21, "C2–C5": 1.53, "Al1–C9": 1.99, "C9–C12": 1.54, "Zr16–Cl17": 2.37, "Zr16–Cl19": 2.48, "Zr16–Cl20": 2.46}, "bader_charge_e": -1.78, "bader_charges_e": {"Al1": 1.21, "C2": -0.85, "C5": 0.03, "C9": -0.64, "C12": 0.02, "Zr16": 1.51, "Cl17": -0.63, "Cl18": -0.83, "Cl19": -0.75, "Cl20": -0.73}, "work_function_eV": {"clean": 4.21, "with_it": 4.24}, "d_band_centre_of_the_bonded_atoms_when_clean_eV": 1.24, "largest_move_of_a_slab_atom_Å": 0.18, "wavenumbers_cm-1": "67i 26 50 53 56 61 66 69 74 79 93 94 107 117 123 128 151 158 172 178 223 240 250 270 282 297 309 353 356 509 579 618 877 895 928 946 969 976 1160 1172 1201 1205 1358 1364 1367 1390 1429 1431 1442 1450 2835 2894 2903 2905 2912 2940 2961 2961 2969 3010", "structure_Å": "Al1 0.00 0.00 1.30; C2 -1.85 -0.94 2.07; H3 -1.12 -1.52 2.67; H4 -2.54 -1.75 1.76; C5 -2.63 0.05 2.95; H6 -3.32 0.66 2.35; H7 -1.96 0.75 3.46; H8 -3.22 -0.47 3.71; C9 1.13 -0.08 2.94; H10 1.83 0.77 2.91; H11 0.49 0.08 3.83; C12 1.90 -1.40 3.06; H13 2.58 -1.56 2.21; H14 1.23 -2.28 3.10; H15 2.52 -1.44 3.98; Zr16 -2.12 6.97 1.58; Cl17 0.02 6.57 2.52; Cl18 -0.58 2.89 2.10; Cl19 -4.20 5.95 2.49; Cl20 -2.53 9.30 2.26; Zr(s) 0.46 0.21 -1.50; Al(s) 0.40 2.66 0.06; Al(s) 0.52 -2.45 -0.37; Al(s) -2.01 -0.94 -0.16; Zr(s) -2.22 6.72 -1.43; Al(s) -4.55 5.63 0.06; Al(s) -2.20 4.17 -0.08; Al(s) -2.30 9.44 -0.24; Al(s) 0.23 7.87 -0.33"}}, "notes": ["Al(C2H5)2* has no energy, as it relaxed to Al(C2H5)* + C2H5*.", "Whatever has over nine atoms other than H is in a wider cell than the rest. Each energy is taken against its own cell's clean slab."], "run_times": ["a search for a fragment's poses with the learned potential PET-MAD (155 atoms): 2,174 s on 16 vCPUs (Intel Xeon).", "a search for a step's saddles with the learned potential PET-MAD (160 atoms): 5,158 s on 16 vCPUs (Intel Xeon).", "rev-vdW-DF2 search for a saddle and its ends in our DFT code, with the learned potential PET-MAD choosing the steps (160 atoms): 3,210 s on 16 vCPUs (Intel Xeon).", "rev-vdW-DF2 relaxation of a slab in our DFT code (140 atoms): 65 s on 16 vCPUs (AMD EPYC).", "rev-vdW-DF2 single point on a slab in our DFT code, with a search for lower electronic states, 3 runs (140 to 160 atoms): 54 to 376 s each on 16 vCPUs (AMD EPYC).", "r²SCAN+rVV10 single point on a slab in our DFT code, with a search for lower electronic states, 2 runs (140 to 160 atoms): 265 to 318 s each on 16 vCPUs (AMD EPYC, Intel Xeon).", "optB88-vdW single point on a slab in our DFT code, with a search for lower electronic states, 2 runs (140 to 160 atoms): 78 to 87 s each on 16 vCPUs (AMD EPYC, Intel Xeon).", "RPBE single point on a slab in our DFT code, with a search for lower electronic states, 2 runs (140 to 160 atoms): 33 to 75 s each on 16 vCPUs (AMD EPYC).", "searches for saddles and their ends with a learned potential, and not DFT (160 atoms): 33 s on one shared H100.", "rev-vdW-DF2 force constants of an adsorbate by finite differences in our DFT code, 4 runs (160 atoms): 827 to 2,288 s each on 16 vCPUs (AMD EPYC, Intel Xeon)."]}